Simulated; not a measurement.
{"formula": "NaCaB5O6(OH)6·5H2O", "space_group": "P-1", "property": "electric field gradients and quadrupole couplings", "method": {"name": "r²SCAN+rVV10", "program": "dft", "known_error": "In our tests on 74 crystals, 83 quadrupole couplings of various elements lay typically 10% from the measured ones, and within 25% four times in five, though small ones can be far off."}, "notes": ["The gradients are for atoms at rest. Vzz is the tensor's principal value of largest size. A coupling is the size of eQVzz/h, for the isotope's tabulated quadrupole moment Q (Stone, IAEA, INDC(NDS)-0833, 2021). A site's number counts its element's sites in the structure's order.", "Our tests had no ²H. Where water or a CH₃, NH₃ or NH₄ group turns, a measured coupling is an average, and can be far smaller.", "The remaining notes are on the crystal's structure and ground state.", "The gap in r²SCAN+rVV10 is typically 20 to 30% too narrow, by our tests."], "caution": "Some of these results are doubtful; see the notes after them.", "values": {"sites": {"Na": {"Vzz_1e21_V_per_m2": 0.46, "asymmetry": 0.87, "isotope": "23Na", "quadrupole_coupling_size_MHz": 1.16, "highest_NQR_line_MHz": 0.651}, "Ca": {"Vzz_1e21_V_per_m2": 1.16, "asymmetry": 0.57, "isotope": "43Ca", "quadrupole_coupling_size_MHz": 1.14, "highest_NQR_line_MHz": 0.237}, "H1": {"Vzz_1e21_V_per_m2": 3.4, "asymmetry": 0.1, "isotope": "2H", "quadrupole_coupling_size_MHz": 0.235, "highest_NQR_line_MHz": 0.182}, "H2": {"Vzz_1e21_V_per_m2": 3.07, "asymmetry": 0.08, "isotope": "2H", "quadrupole_coupling_size_MHz": 0.212, "highest_NQR_line_MHz": 0.164}, "H3": {"Vzz_1e21_V_per_m2": 3.38, "asymmetry": 0.13, "isotope": "2H", "quadrupole_coupling_size_MHz": 0.234, "highest_NQR_line_MHz": 0.183}, "H4": {"Vzz_1e21_V_per_m2": 3.52, "asymmetry": 0.11, "isotope": "2H", "quadrupole_coupling_size_MHz": 0.243, "highest_NQR_line_MHz": 0.189}, "H5": {"Vzz_1e21_V_per_m2": 3.27, "asymmetry": 0.09, "isotope": "2H", "quadrupole_coupling_size_MHz": 0.226, "highest_NQR_line_MHz": 0.175}, "H6": {"Vzz_1e21_V_per_m2": 4.01, "asymmetry": 0.08, "isotope": "2H", "quadrupole_coupling_size_MHz": 0.277, "highest_NQR_line_MHz": 0.213}, "H7": {"Vzz_1e21_V_per_m2": 2.12, "asymmetry": 0.11, "isotope": "2H", "quadrupole_coupling_size_MHz": 0.147, "highest_NQR_line_MHz": 0.114}, "H8": {"Vzz_1e21_V_per_m2": 3.59, "asymmetry": 0.13, "isotope": "2H", "quadrupole_coupling_size_MHz": 0.248, "highest_NQR_line_MHz": 0.194}, "H9": {"Vzz_1e21_V_per_m2": 3.02, "asymmetry": 0.14, "isotope": "2H", "quadrupole_coupling_size_MHz": 0.208, "highest_NQR_line_MHz": 0.163}, "H10": {"Vzz_1e21_V_per_m2": 3.11, "asymmetry": 0.12, "isotope": "2H", "quadrupole_coupling_size_MHz": 0.215, "highest_NQR_line_MHz": 0.168}, "H11": {"Vzz_1e21_V_per_m2": 4.11, "asymmetry": 0.08, "isotope": "2H", "quadrupole_coupling_size_MHz": 0.284, "highest_NQR_line_MHz": 0.218}, "H12": {"Vzz_1e21_V_per_m2": 3.15, "asymmetry": 0.12, "isotope": "2H", "quadrupole_coupling_size_MHz": 0.218, "highest_NQR_line_MHz": 0.17}, "H13": {"Vzz_1e21_V_per_m2": 3.86, "asymmetry": 0.1, "isotope": "2H", "quadrupole_coupling_size_MHz": 0.267, "highest_NQR_line_MHz": 0.207}, "H14": {"Vzz_1e21_V_per_m2": 3.78, "asymmetry": 0.11, "isotope": "2H", "quadrupole_coupling_size_MHz": 0.261, "highest_NQR_line_MHz": 0.203}, "H15": {"Vzz_1e21_V_per_m2": 3.59, "asymmetry": 0.12, "isotope": "2H", "quadrupole_coupling_size_MHz": 0.248, "highest_NQR_line_MHz": 0.193}, "H16": {"Vzz_1e21_V_per_m2": 3.59, "asymmetry": 0.12, "isotope": "2H", "quadrupole_coupling_size_MHz": 0.248, "highest_NQR_line_MHz": 0.194}, "B1": {"Vzz_1e21_V_per_m2": 2.5, "asymmetry": 0.1, "Vzz_axis": "at 90° to its shortest bond (to O)", "isotope": "11B", "quadrupole_coupling_size_MHz": 2.46, "highest_NQR_line_MHz": 1.23}, "B2": {"Vzz_1e21_V_per_m2": 0.42, "asymmetry": 0.66, "Vzz_axis": "towards a neighbouring O", "isotope": "11B", "quadrupole_coupling_size_MHz": 0.413, "highest_NQR_line_MHz": 0.221}, "B3": {"Vzz_1e21_V_per_m2": 0.49, "asymmetry": 0.93, "Vzz_axis": "at 71° to its shortest bond (to O)", "isotope": "11B", "quadrupole_coupling_size_MHz": 0.478, "highest_NQR_line_MHz": 0.272}, "B4": {"Vzz_1e21_V_per_m2": -0.38, "asymmetry": 0.35, "Vzz_axis": "at 35° to its shortest bond (to O)", "isotope": "11B", "quadrupole_coupling_size_MHz": 0.37, "highest_NQR_line_MHz": 0.189}, "B5": {"Vzz_1e21_V_per_m2": 2.5, "asymmetry": 0.05, "Vzz_axis": "at 89° to its shortest bond (to O)", "isotope": "11B", "quadrupole_coupling_size_MHz": 2.45, "highest_NQR_line_MHz": 1.23}, "O1": {"Vzz_1e21_V_per_m2": 9.56, "asymmetry": 0.5, "isotope": "17O", "quadrupole_coupling_size_MHz": 5.92, "highest_NQR_line_MHz": 1.7}, "O2": {"Vzz_1e21_V_per_m2": 10.5, "asymmetry": 0.77, "isotope": "17O", "quadrupole_coupling_size_MHz": 6.48, "highest_NQR_line_MHz": 1.78}, "O3": {"Vzz_1e21_V_per_m2": 11.0, "asymmetry": 0.86, "isotope": "17O", "quadrupole_coupling_size_MHz": 6.79, "highest_NQR_line_MHz": 1.84}, "O4": {"Vzz_1e21_V_per_m2": 7.79, "asymmetry": 0.19, "isotope": "17O", "quadrupole_coupling_size_MHz": 4.82, "highest_NQR_line_MHz": 1.44}, "O5": {"Vzz_1e21_V_per_m2": 12.4, "asymmetry": 0.74, "isotope": "17O", "quadrupole_coupling_size_MHz": 7.7, "highest_NQR_line_MHz": 2.13}, "O6": {"Vzz_1e21_V_per_m2": -12.5, "asymmetry": 0.86, "isotope": "17O", "quadrupole_coupling_size_MHz": 7.71, "highest_NQR_line_MHz": 2.09}, "O7": {"Vzz_1e21_V_per_m2": 7.57, "asymmetry": 0.25, "isotope": "17O", "quadrupole_coupling_size_MHz": 4.69, "highest_NQR_line_MHz": 1.39}, "O8": {"Vzz_1e21_V_per_m2": 8.47, "asymmetry": 0.6, "isotope": "17O", "quadrupole_coupling_size_MHz": 5.24, "highest_NQR_line_MHz": 1.48}, "O9": {"Vzz_1e21_V_per_m2": -12.2, "asymmetry": 0.84, "isotope": "17O", "quadrupole_coupling_size_MHz": 7.53, "highest_NQR_line_MHz": 2.04}, "O10": {"Vzz_1e21_V_per_m2": 8.28, "asymmetry": 0.46, "isotope": "17O", "quadrupole_coupling_size_MHz": 5.12, "highest_NQR_line_MHz": 1.48}, "O11": {"Vzz_1e21_V_per_m2": -13.8, "asymmetry": 0.82, "isotope": "17O", "quadrupole_coupling_size_MHz": 8.56, "highest_NQR_line_MHz": 2.33}, "O12": {"Vzz_1e21_V_per_m2": 12.9, "asymmetry": 0.74, "isotope": "17O", "quadrupole_coupling_size_MHz": 7.98, "highest_NQR_line_MHz": 2.21}, "O13": {"Vzz_1e21_V_per_m2": 8.63, "asymmetry": 0.72, "isotope": "17O", "quadrupole_coupling_size_MHz": 5.34, "highest_NQR_line_MHz": 1.48}, "O14": {"Vzz_1e21_V_per_m2": -12.9, "asymmetry": 0.86, "isotope": "17O", "quadrupole_coupling_size_MHz": 7.99, "highest_NQR_line_MHz": 2.16}, "O15": {"Vzz_1e21_V_per_m2": 7.39, "asymmetry": 0.33, "isotope": "17O", "quadrupole_coupling_size_MHz": 4.58, "highest_NQR_line_MHz": 1.34}, "O16": {"Vzz_1e21_V_per_m2": 7.89, "asymmetry": 0.35, "isotope": "17O", "quadrupole_coupling_size_MHz": 4.88, "highest_NQR_line_MHz": 1.43}, "O17": {"Vzz_1e21_V_per_m2": -13.7, "asymmetry": 0.84, "isotope": "17O", "quadrupole_coupling_size_MHz": 8.5, "highest_NQR_line_MHz": 2.31}}}, "structure": {"cell": {"a": 6.563, "b": 8.67, "c": 12.661, "alpha": 105.46, "beta": 90.37, "gamma": 108.47}, "sites": [["Na", "2i", 0.2472, 0.4759, 0.0006], ["Ca", "2i", 0.3014, 0.1427, 0.527], ["H", "2i", 0.0295, 0.7867, 0.5538], ["H", "2i", 0.0931, 0.5844, 0.8427], ["H", "2i", 0.0644, 0.0836, 0.7097], ["H", "2i", 0.0957, 0.0999, 0.919], ["H", "2i", 0.1255, 0.1452, 0.1085], ["H", "2i", 0.1158, 0.4009, 0.3254], ["H", "2i", 0.1289, 0.8226, 0.8168], ["H", "2i", 0.184, 0.4352, 0.6322], ["H", "2i", 0.2953, 0.0751, 0.7311], ["H", "2i", 0.3352, 0.1877, 0.9724], ["H", "2i", 0.2902, 0.5774, 0.4823], ["H", "2i", 0.3239, 0.8035, 0.0904], ["H", "2i", 0.3289, 0.7988, 0.9634], ["H", "2i", 0.4308, 0.5359, 0.6444], ["H", "2i", 0.3935, 0.3608, 0.8022], ["H", "2i", 0.4922, 0.4449, 0.1797], ["B", "2i", 0.1022, 0.6481, 0.2269], ["B", "2i", 0.2206, 0.7628, 0.4279], ["B", "2i", 0.2119, 0.1893, 0.2755], ["B", "2i", 0.3338, 0.9479, 0.2992], ["B", "2i", 0.4256, 0.8239, 0.7701], ["O", "2i", 0.0036, 0.4844, 0.8642], ["O", "2i", 0.0619, 0.1108, 0.1722], ["O", "2i", 0.0738, 0.8408, 0.4949], ["O", "2i", 0.093, 0.6241, 0.3296], ["O", "2i", 0.1474, 0.317, 0.3539], ["O", "2i", 0.1866, 0.1897, 0.9813], ["O", "2i", 0.2103, 0.7982, 0.2083], ["O", "2i", 0.2104, 0.0634, 0.3317], ["O", "2i", 0.2186, 0.148, 0.7133], ["O", "2i", 0.2385, 0.7617, 0.8165], ["O", "2i", 0.32, 0.4322, 0.6024], ["O", "2i", 0.3378, 0.6988, 0.4943], ["O", "2i", 0.3822, 0.8961, 0.3938], ["O", "2i", 0.3939, 0.7734, 0.0229], ["O", "2i", 0.4324, 0.2643, 0.2419], ["O", "2i", 0.4633, 0.9704, 0.7426], ["O", "2i", 0.4847, 0.4645, 0.8557]], "relaxed_in": "r²SCAN+rVV10", "starting_structure": "a measured one from the Crystallography Open Database"}, "ground_state": {"method": "r²SCAN+rVV10", "program": "dft", "energy_above_hull_meV_per_atom": 0, "magnetic_order": "none"}, "notes_on_the_results": {"notes": ["By Löwdin's projections, B1's p orbital along the axis of Vzz holds 0.54 electrons, and the two across it 0.61 each on average; B3's p orbital along the axis of Vzz holds 0.58 electrons, and the two across it 0.58 each on average; B5's p orbital along the axis of Vzz holds 0.53 electrons, and the two across it 0.61 each on average. These counts move charge from anions to cations, so they compare only between sites with like neighbours, and to about 0.03 electron. In our tests an imbalance of under 0.2 electron followed the gradient poorly.", "Where the asymmetry is near 1, Vzz's sign and axis say little."]}, "run_times": {"this_property": ["r²SCAN+rVV10 single point with electric field gradients (80 atoms, 64 k-points): 47 s on 16 vCPUs (AMD EPYC).", "r²SCAN+rVV10 single point (80 atoms, 64 k-points): 68 s on 16 vCPUs (AMD EPYC).", "Together these used 31 vCPU-minutes."]}}